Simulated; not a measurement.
{"formula": "ScRhZn2", "space_group": "I4/mmm", "property": "optical response and colour of a metal", "method": {"name": "r²SCAN", "program": "dft", "known_error": "In our tests on 21 metals, its reflectance near 633 nm missed the measured one by 4 percentage points in the median, but by 19 to 28 in copper, TiN and AuAl₂, and in an earlier test by 38 in VN."}, "notes": ["The spectrum is that of independent particles, without local fields or spin–orbit coupling. The free electrons' damping isn't calculated, but taken as 0.1 eV. The transitions between bands are smeared by 0.1 eV, and their lifetimes, which would smooth peaks and dips, are left out.", "A reflectance is a flat surface's at normal incidence, and the colour is that of its mirror reflection in daylight. They and ε are means over polarisations. The film is free-standing and has that mean ε, and the sunlight is AM1.5G. The sphere is far smaller than the wavelength, and a value for a range is a mean over photon energy.", "The lowest plasmon is taken as the first energy at which ε₁ rises through zero with an ε₂ under 2, or under 5 if that zero is sharp. The strongest peak of energy loss can lie far higher. Over 8 eV ε₁ often grazes zero, so the plasmon can be many eV wide, and another zero could have counted. Its energy hasn't been tested against measurement."], "structure": {"cell": {"a": 3.872, "c": 8.088}, "sites": [["Sc", "2a", 0, 0, 0], ["Rh", "2b", 0, 0, 0.5], ["Zn", "4d", 0, 0.5, 0.25]], "relaxed_in": "r²SCAN", "starting_structure": "a calculated one from the Alexandria database"}, "values": {"unscreened_plasma_energy_of_free_electrons_eV": 5.38, "least_unscreened_plasma_energy_over_polarisations_eV": 4.43, "polarisation_of_plasmon_and_onset": "across c", "lowest_plasmon_eV": 14.17, "interband_onset_eV": null, "reflectance_percent": {"450 nm": 57, "550 nm": 53, "633 nm": 45, "650 nm": 44}, "permittivity_at_633_nm": {"ε1": 14, "ε2": 16}, "interband_ε2": {"0.5 eV": 12, "0.75 eV": 4.8, "1 eV": 5.6, "1.25 eV": 10, "1.5 eV": 14, "2 eV": 17, "3 eV": 22, "5 eV": 5.9}, "colour_CIELAB": {"L*": 77, "a*": -3, "b*": -5, "C*": 6}, "sunlight_absorbed_by_an_opaque_piece_percent": 47, "daylight_through_a_10_nm_film_percent": 19, "width_of_hyperbolic_range_eV": 0.0, "absorption_of_a_small_sphere_in_water_um2_per_um3": {"400 to 700 nm": 8.6, "700 to 1350 nm": 7.4}, "mean_interband_ε2_from_800_to_2500_nm": 8.2}, "ground_state": {"method": "r²SCAN", "program": "dft", "energy_above_hull_meV_per_atom": 58, "magnetic_order": "none"}, "notes_on_the_results": {"notes": ["The free electrons' plasma energy is 5.38 eV (5.8 across c and 4.4 along c). The plasmon is given for light polarised across c, where the crystal conducts best. That polarisation's ε₁ first rises through zero at 1.17 eV, but with an ε₂ of 9.7 that is too damped to count as a plasmon. The lowest zero that is sharp, or has little loss, is the plasmon at 14.17 eV.", "Up to 8 eV, the mean ε₂ of the transitions between bands has a local peak of 26 at 2.8 eV. For light polarised across c, the ε₂ of the transitions between bands is already over 1 at 0.3 eV, the lowest energy that is looked at, so no onset is given. A clear window, in which it stays under 1 just above the plasmon, is looked for only where the plasmon lies under 5 eV.", "At 633 nm, by axis, ε is 14 + 19i across c and 13 + 8.9i along c. Depending on the polarisation, it reflects 48% across c and 38% along c, a contrast of 11 points by the unrounded values.", "Between 0.5 and 5 eV, a small sphere of it in water absorbs with its most prominent peak at 1.11 eV, where its cross-section for each volume is 11 μm² per μm³ and ε is −3.6 + 8.9i for the polarisation that absorbs most. By 5 eV that cross-section has risen further, to 90. The sphere's plasmon needs ε₁ near −3.5 and a small ε₂.", "From 2.71 eV to 3.31 eV, ε₁ is negative for one polarisation and positive for another, and that is the widest of several such stretches. But to count as hyperbolic it has to be larger in size than ε₂ in both, and no such range is 0.05 eV wide. Within that stretch it comes nearest at 2.95 eV, where ε is −9.4 + 23i across c and 11 + 28i along c."]}, "run_times": {"this_property": ["r²SCAN single point with independent-particle optics (4 atoms, 972 k-points, 486-point k-mesh for the optics, 57 bands, k·p interpolation between the k-points): 30 s on 4 vCPUs (AMD EPYC)."]}}